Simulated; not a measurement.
{"formula": "PtSe2", "space_group": "P-3m1", "property": "relaxed structure and ground state", "method": {"name": "RPBE", "program": "dft", "in_general": "The crystal is relaxed with density functional theory in a plane-wave PAW code, using RPBE, a GGA functional, with spin. DFT starts from a learned potential's guess (PET-MAD or PET-OMat) where that lies near the starting structure, and from the starting structure too where the guess goes far. A few collinear magnetic orders are tried wherever a moment survives, and the relaxation keeps the starting symmetry unless such an order lowers it. All this is at 0 K, for perfectly ordered crystals, without zero-point energy, spin–orbit coupling, a Hubbard U or long-range dispersion forces."}, "caution": "Some of these results are doubtful; see the notes after them.", "values": {"volume_Å3_per_atom": 32.76, "density_g_per_cm3": 5.96, "formation_energy_eV_per_atom": -0.366, "band_gap_eV": 1.25, "least_direct_gap_eV": 1.39, "magnetic_order": "none"}, "structure": {"cell": {"a": 3.778, "c": 7.95}, "sites": [["Pt", "1a", 0, 0, 0], ["Se", "2d", "1/3", "2/3", 0.1647]], "relaxed_in": "RPBE", "starting_structure": "a measured one from the Crystallography Open Database", "before_relaxation": {"space_group": "P-3m1", "cell": {"a": 3.731, "c": 5.072}, "sites": [["Pt", "1a", 0, 0, 0], ["Se", "2d", "1/3", "2/3", 0.25]]}}, "measured": ["The calculation began from the structure of COD 1539198 (Zeitschrift für Physikalische Chemie, Abteilung B: Chemie der Elementarprozesse, Aufbau der Materie 2, 349, 1929)."], "notes_on_the_results": {"notes": ["Relaxed PtSe₂: space group P-3m1, 3 atoms in the primitive cell, 32.76 Å³ per atom, 5.96 g/cm³", "Neighbours: Pt has 6 Se at 2.54 Å [PtSe₆ octahedron, angles 84 to 96°]. Se has 3 Pt at 2.54 Å. The shortest Pt–Pt distance is 3.78 Å.", "The strongest bonds, judged by their lengths, form layers, and the shortest contact between those is Se–Se at 5.76 Å.", "DFT ends in this structure from a learned potential's guess, which lay near the starting structure.", "Formation energy: −0.366 eV per atom, from fcc Pt (space group Fm-3m) and trigonal Se (space group P3_121).", "Magnetism: no moments survive from a start with parallel spins.", "Band gap (RPBE): 1.25 eV, indirect, from a point near k = (0.13, 0.13, 0) to a point near k = (0, 0.24, 0.32). The least direct gap is 1.39 eV, at a point near k = (0, 0.23, 0.23). Here k is in the reciprocal axes of the conventional cell."], "on_the_method": {"caveats": ["Its layers, chains or molecules are all but unbound in this functional, so its volume probably depends on where the relaxation stopped."]}}, "run_times": {"this_calculation": ["RPBE single point (3 atoms, 144 k-points, spin-polarised): 2 s on 4 vCPUs (AMD EPYC).", "RPBE relaxation, 3 runs (3 atoms): from 3 s (243 k-points, 2 steps) to 40 s (288 k-points, 22 steps) on 4 vCPUs (AMD EPYC), summing to 48 s.", "RPBE single point with band energies, 2 runs (3 atoms, 108 k-points): 2 s (bands at 71 k-points) and 2 s (bands at 45 k-points) on 4 vCPUs (AMD EPYC).", "Together these used 3.6 vCPU-minutes."]}}